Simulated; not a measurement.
{"formula": "MnCoRuGe", "space_group": "F-43m", "property": "plasma frequency and Fermi velocity", "method": {"name": "r²SCAN", "program": "The DFT code and BoltzTraP2 26.3.1", "known_error": "In our tests on 28 metals, its plasma frequencies missed the measured ones by 13% in the median and were mostly too high, most of all in the magnets Fe and FeSn, at 1.7 and 2.6 times the measured."}, "notes": ["BoltzTraP2 interpolated the bands from 213 irreducible k-points. The sums over the Fermi surface are at 300 K, without spin–orbit coupling, averaged over magnetic domains. The plasma frequency is Drude's, unscreened. All electrons are taken to have one mean free path λ, which isn't calculated. Correlations that make electrons heavier are left out.", "These are the figures of the magnetic order that is given, and can change much with that order.", "The remaining notes are on the crystal's structure and ground state.", "r²SCAN puts the magnetic metals Cr, Fe and Co too low in energy beside many of their compounds, so one that has been made can seem unstable, most of all where that element is among its competing phases.", "r²SCAN can give a metal moments that are too large, or that the real one lacks, and can choose the wrong order."], "caution": "The crystal's structure or ground state is in some doubt; see the notes after the results.", "values": {"plasma_frequency_eV": 3.68, "rms_fermi_velocity_1e5_m_per_s": 4.41, "resistivity_times_mean_free_path_1e-16_ohm_m2": 16.2}, "structure": {"cell": {"a": 5.888}, "sites": [["Mn", "4a", 0, 0, 0], ["Co", "4c", 0.25, 0.25, 0.25], ["Ru", "4d", 0.75, 0.75, 0.75], ["Ge", "4b", 0.5, 0.5, 0.5]], "relaxed_in": "r²SCAN", "starting_structure": "a calculated one from the Open Quantum Materials Database"}, "ground_state": {"method": "r²SCAN", "program": "dft", "energy_above_hull_meV_per_atom": 58, "magnetic_order": "antiferromagnetic", "kind_of_order_is_decided_in_this_method": false}, "notes_on_the_results": {"notes": ["On their own k-mesh, these sums have 0.34 states per eV and atom at the Fermi level.", "The remaining notes are on the crystal's structure and ground state.", "The magnetic order is undecided, since the lowest states are too close to rank with confidence.", "In its magnetic order, a distortion strains the crystal by up to 0.7% and shifts atoms by up to 0.04 Å, which is averaged out in the structure that is given."]}, "run_times": {"this_property": ["r²SCAN single point with band energies, 3 runs (8 atoms, 864 k-points, spin-polarised): from 22 s (bands at 213 k-points) to 34 s (bands at 98 k-points) on 16 vCPUs, summing to 86 s.", "BoltzTraP2, band interpolation and Boltzmann transport, 2 runs (8 atoms, 8 bands): 6 s (98 irreducible k-points) and 7 s (213 irreducible k-points) on 4 vCPUs (AMD EPYC).", "Together these used 24 vCPU-minutes."]}}